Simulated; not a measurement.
{"property": "core-level binding energies and their shifts (XPS)", "surface": "hydroxylated α-Al₂O₃(0001), with 15.3 bridging OH per nm²", "species": "What this step leaves on the surface.", "step": "First ligand exchange, on hydroxylated α-Al₂O₃(0001), with 15.3 bridging OH per nm²: SiPh(OMe)₃ binds at O–H and loses OMe as MeOH", "equation": "O–H* + SiPh(OMe)₃ → O–SiPh(OMe)₂* + MeOH", "notation": "A star marks what is bound to the surface. Ph is phenyl and OMe is methoxo.", "molecules": ["SiPh(OMe)₃, trimethoxy(phenyl)silane", "MeOH, methanol"], "structure_from": "r²SCAN+rVV10 in our DFT code relaxed it, after a search with a learned potential. In that functional the step's energy is -0.74 eV, where a negative one is downhill. That doesn't show that the step occurs, and the product may have lower forms.", "series": ["Core levels after a step on several surfaces: SiPh(OMe)₃ binds at X–H and loses OMe as MeOH, changing the surface", "Core levels after a step on hydroxylated α-Al₂O₃(0001), with 15.3 bridging OH per nm²: a precursor of Si binds at O–H and loses OMe as MeOH, changing the rest of the precursor"], "slab": "The slab was cut from the bulk crystal, with 4 Al–O₃–Al layers, of which the lowest is held. Each outer Al was replaced by three H. Its back is bare and relaxed. Here its cell has 49 Al, 86 O, 31 H, Si and 8 C in all, on 1.37 nm², which makes 0.73 of the added species per nm².", "definition": "A binding energy is the energy that takes one electron out of that atom's core shell, with the other electrons relaxed and the nuclei held, as in the main line of an X-ray photoelectron spectrum (XPS). It counts from the clean face's vacuum level, with the substrate's own lines held where they are on the clean face, as spectra are aligned in practice. A measured spectrum counts from the sample's Fermi level, and so lies several eV lower, so it's the distances between the lines here, the substrate's included, that compare with one. A shift is this line less the other, so that a positive one is a higher binding energy. Its initial-state part is the change in the depth of the shell's Kohn–Sham level without a hole, and its final-state part is the rest, which is negative where the hole is better screened. Satellites, multiplets and vibrations are left out.", "method": "Plane-wave PAW DFT in VASP 6.6.1, in r²SCAN, HSE06 and PBEsol, all on that one structure, with a cutoff of 450 eV, real-space projectors, Gaussian smearing of 0.05 eV, the Γ point, and the Coulomb kernel cut off across the vacuum. The PAW files are Al_GW, O, H, Si_GW and C. Each energy is the difference of two self-consistent total energies, with and without the hole (ΔSCF). The hole is spherical and has no spin, and the rest of the core is frozen. The runs have no spin. The electron leaves the slab. Our own classical correction turns the thin slab, with a hole in every cell, into a thick solid with one hole. It treats the hole as a charge in a layered dielectric (after Komsa and Pasquarello, Phys. Rev. Lett. 110, 095505, 2013), whose permittivity is the slab's own answer to a field in r²SCAN. With a hole the bands' fillings are held, with few or no empty bands, so VASP's warnings of too few bands and of their order are expected. The energy is minimised until a step gains under 3 meV, or for at most 16 steps (twice, if those still gain over 30), in PBEsol from the ground state's orbitals, and then in each other functional from the last one's. That aims at the state which grows out of the ground state, though where the hole pulls an empty level down, electrons can drift into it. Charges are Bader's, from critic2, and count the hole's own. They're only a rough guide to a shift, since a hole makes its atom's basin swell, and the border between two atoms of one element moves easily. So a species' gain of Bader electrons overstates what the hole draws from the slab, most of all where its atom is bonded to the surface. A bond here is a distance within about 0.4 Å of the sum of two covalent radii. For H that is 0.3 Å, so a line's fragment may be named without an H that bridges to the surface.", "scale": "The calculation gives only differences, so each functional is made to match one measured line of each element, which no shift depends on: Si 2p3/2 at 107.1 eV in SiH4 gas (our estimate from the 107.3 eV that Ozaki et al., 2016 give for Si 2p, which we take for the doublet's centre); O 1s at 539.9 eV in H2O gas (as given by Ozaki et al., 2016); C 1s at 290.84 eV in CH4 gas (as given by Wang and Chong, 2025); Al 2p3/2 at 72.7 eV from the Fermi level in aluminium (as given by Preobrajenski et al., 2021), with HSE06 made to match r²SCAN on AlCl3 gas instead. ", "known_errors": "Our lab check was on OH, water and small molecules on oxides, half of them on TiO₂. r²SCAN missed 14 measured shifts between two lines of one element in one sample by 0.30 eV on average, or 11% of their mean size (HSE06 by 0.31 eV and PBEsol by 0.29 eV), and by 1.1 at most, and had the right sign in 14 of the 14 of 0.2 eV or more. It missed 4 distances between lines of unlike elements by 0.34 eV on average, or 0.16% (HSE06 by 0.26 eV and PBEsol by 0.53 eV), and by 0.5 at most. That met our own marks. It had no case like this one, with such a species on this sort of substrate, so these values' errors may be larger. The scale of Al is set in a metallic crystal, and carries over to other materials less well. On such scales r²SCAN's binding energies of gases were off from measurements by -0.1 to +0.1 eV for Sn, -1.2 to -0.3 eV for Ti, -1.1 to -0.3 eV for Cr, +0.3 to +0.4 eV for Fe and +0.2 to +0.9 eV for Co (at most 0.3%), and no other element was tested. A distance between such a line and another element's has that error too, and shifts between like compounds should be surer. On the molecules by which we chose the PAW files, r²SCAN's shifts differed on average from those of all-electron PySCF, whose whole core relaxes, by 0.18 eV for Si (7%; 6 molecules; 0.11 eV in the final-state part alone), 0.03 eV for O (2%; 8 molecules; 0.05 eV in the final-state part alone), 0.05 eV for C (1%; 10 molecules; 0.03 eV in the final-state part alone) and 0.15 eV for Al (6%; 6 molecules; 0.09 eV in the final-state part alone). In tests on a few insulators and semiconductors, a line moved by 0.03 eV on average and 0.16 at most with the holes twice as far apart, at the same coverage (21 holes, in PBEsol); by 0.03 eV on average and 0.10 at most with a thicker slab (9 holes, in PBEsol); by 0.01 eV on average and 0.08 at most with a finer k-mesh (15 holes, in PBEsol); by 0.03 eV on average and 0.13 at most with a cutoff of 600 eV and exact projectors (9 holes, in r²SCAN). Between our thin slabs of one compound, the distance of the substrate's own lines from each other varies by up to about 0.4 eV (0.7 in SrTiO₃). No shift of a surface species from a free molecule was checked against measurements, and such a one also has the error of the face's vacuum level. The lines are for this coverage, and include the field of the species in the other cells. In three PBEsol tests outside metals, a quarter of the coverage moved a line by 0.14 to 0.37 eV, or 14 to 27% of the species' change to the vacuum level. A line also depends on its structure: bonds 0.02 Å shorter moved one molecule's Hf 4f by 0.22 eV.", "substrate": {"about": "Its own lines are of a hole on one atom near the clean slab's middle, which is only 4 Å under its outermost atoms, moved by their initial-state shifts to the mean of that element's atoms there.", "binding_energy_eV": {"Al 2p3/2": {"r²SCAN": 77.52, "HSE06": 77.42, "PBEsol": 77.28}, "O 1s": {"r²SCAN": 534.24, "HSE06": 534.16, "PBEsol": 534.34}}, "standard_deviation_of_those_atoms'_levels_in_r²SCAN_eV": {"Al": 0.13, "O": 0.04}, "electronic_permittivity_in_the_slab's_middle_in_r²SCAN": 3.2, "change_of_the_vacuum_level_from_the_clean_face's_in_r²SCAN_eV": -0.14}, "lines": [{"line": "Si 2p3/2", "atom": "Si1", "which_is": "Si in C8H11O2Si, bonded to 2 O and C, and to O of the surface", "atoms_like_it_with_itself": 1, "bond_lengths_ang": {"O": [1.65, 1.65], "C": [1.87], "surface O": [1.61]}, "height_over_the_clean_face's_outermost_heavy_atom_ang": 1.8, "binding_energy_eV": {"r²SCAN": 106.31, "HSE06": 106.36, "PBEsol": 106.18}, "shifts": [{"from": "free SiPh(OMe)3's Si bonded to 3 O and C", "eV": {"r²SCAN": -0.8, "HSE06": -0.82, "PBEsol": -0.84}, "initial-state_part_in_r²SCAN_eV": 0.04, "final-state_part_in_r²SCAN_eV": -0.84}], "in_r²SCAN": {"bader_charge_without_and_with_the_hole_e": [3.11, 2.99], "species'_gain_of_bader_electrons_with_the_hole": 0.27, "correction_for_the_hole's_images_already_included_eV": 2.5}}, {"line": "O 1s", "atom": "O2", "which_is": "O in C8H11O2Si, bonded to C and Si", "atoms_like_it_with_itself": 2, "bond_lengths_ang": {"C": [1.42], "Si": [1.65]}, "hydrogen_bonds": ["accepted from O, 1.77 Å from the H"], "height_over_the_clean_face's_outermost_heavy_atom_ang": 2.4, "binding_energy_eV": {"r²SCAN": 536.93, "HSE06": 536.89, "PBEsol": 537.0}, "shifts": [{"from": "the substrate's own line", "eV": {"r²SCAN": 2.69, "HSE06": 2.73, "PBEsol": 2.66}, "initial-state_part_in_r²SCAN_eV": 2.06, "final-state_part_in_r²SCAN_eV": 0.63}, {"from": "free SiPh(OMe)3's O bonded to C and Si", "eV": {"r²SCAN": -0.86, "HSE06": -0.88, "PBEsol": -0.9}, "initial-state_part_in_r²SCAN_eV": 0.05, "final-state_part_in_r²SCAN_eV": -0.91}], "in_r²SCAN": {"bader_charge_without_and_with_the_hole_e": [-1.39, -0.79], "species'_gain_of_bader_electrons_with_the_hole": 0.12, "range_of_the_like_atoms'_initial-state_shifts_from_this_one_eV": [0.0, 0.05], "correction_for_the_hole's_images_already_included_eV": 2.54}}, {"line": "C 1s", "atom": "C3", "which_is": "C in C8H11O2Si, bonded to 2 C and Si", "atoms_like_it_with_itself": 1, "bond_lengths_ang": {"C": [1.4, 1.4], "Si": [1.87]}, "height_over_the_clean_face's_outermost_heavy_atom_ang": 2.6, "binding_energy_eV": {"r²SCAN": 288.79, "HSE06": 288.88, "PBEsol": 288.94}, "shifts": [{"from": "free SiPh(OMe)3's C bonded to 2 C and Si", "eV": {"r²SCAN": -0.81, "HSE06": -0.81, "PBEsol": -0.83}, "initial-state_part_in_r²SCAN_eV": -0.02, "final-state_part_in_r²SCAN_eV": -0.79}], "in_r²SCAN": {"bader_charge_without_and_with_the_hole_e": [-0.58, -1.47], "species'_gain_of_bader_electrons_with_the_hole": 0.11, "correction_for_the_hole's_images_already_included_eV": 2.59}}, {"line": "C 1s", "atom": "C4", "which_is": "C in C8H11O2Si, bonded to 3 H and O", "atoms_like_it_with_itself": 2, "bond_lengths_ang": {"H": [1.09, 1.09, 1.09], "O": [1.42]}, "height_over_the_clean_face's_outermost_heavy_atom_ang": 2.8, "binding_energy_eV": {"r²SCAN": 291.21, "HSE06": 291.23, "PBEsol": 291.11}, "shifts": [{"from": "free SiPh(OMe)3's C bonded to 3 H and O", "eV": {"r²SCAN": -0.92, "HSE06": -0.93, "PBEsol": -0.97}, "initial-state_part_in_r²SCAN_eV": -0.06, "final-state_part_in_r²SCAN_eV": -0.86}], "in_r²SCAN": {"bader_charge_without_and_with_the_hole_e": [0.52, -0.57], "species'_gain_of_bader_electrons_with_the_hole": 0.09, "range_of_the_like_atoms'_initial-state_shifts_from_this_one_eV": [0.0, 0.24], "correction_for_the_hole's_images_already_included_eV": 2.57}}, {"line": "C 1s", "atom": "C5", "which_is": "C in C8H11O2Si, bonded to H and 2 C", "atoms_like_it_with_itself": 5, "bond_lengths_ang": {"H": [1.09], "C": [1.39, 1.4]}, "height_over_the_clean_face's_outermost_heavy_atom_ang": 2.9, "binding_energy_eV": {"r²SCAN": 289.34, "HSE06": 289.41, "PBEsol": 289.4}, "shifts": [{"from": "free SiPh(OMe)3's C bonded to H and 2 C (the mean of 5 such atoms, at 290.14 eV in r²SCAN, which lie from 290.06 to 290.19)", "eV": {"r²SCAN": -0.8, "HSE06": -0.78, "PBEsol": -0.82}, "initial-state_part_in_r²SCAN_eV": 0.03, "final-state_part_in_r²SCAN_eV": -0.83}], "in_r²SCAN": {"bader_charge_without_and_with_the_hole_e": [-0.01, -1.24], "species'_gain_of_bader_electrons_with_the_hole": 0.11, "range_of_the_like_atoms'_initial-state_shifts_from_this_one_eV": [-0.06, 0.07], "correction_for_the_hole's_images_already_included_eV": 2.6}}, {"line": "O 1s", "atom": "O6", "which_is": "surface O bonded to 2 Al, and to Si of the species", "atoms_like_it_with_itself": 1, "bond_lengths_ang": {"Al": [1.86, 2.08], "species Si": [1.61]}, "hydrogen_bonds": ["accepted from O, 2.28 Å from the H"], "height_over_the_clean_face's_outermost_heavy_atom_ang": 0.2, "binding_energy_eV": {"r²SCAN": 535.27, "HSE06": 535.2, "PBEsol": 535.34}, "shifts": [{"from": "the substrate's own line", "eV": {"r²SCAN": 1.03, "HSE06": 1.04, "PBEsol": 1.0}, "initial-state_part_in_r²SCAN_eV": 0.81, "final-state_part_in_r²SCAN_eV": 0.22}], "in_r²SCAN": {"bader_charge_without_and_with_the_hole_e": [-1.63, -0.93], "correction_for_the_hole's_images_already_included_eV": 2.34}}], "agreement_of_the_functionals": {"shifts_whose_sign_they_agree_on": 7, "shifts_whose_sign_they_disagree_on": 0, "their_mean_span": "0.04 eV, or 4% of the shifts' mean size"}, "clean_face's_top_atoms'_binding_energies_in_r²SCAN_eV": ["O bonded to H and 2 Al, 0.0 Å deep: 535.89", "O bonded to 4 Al, 2.2 Å deep: 534.48"], "structure": {"about": "In Å, with z along the outward normal. The atoms with lines are numbered, and the rest of the species and the slab's nearest atoms follow.", "cell_ang": [[12.576, 0.0, 0.0], [-6.288, 10.891, 0.0], [0.0, 0.0, 21.0]], "atoms": ["Si1 0.00 0.00 0.00", "O2 -0.44 -1.47 0.61", "C3 -1.20 1.17 0.82", "C4 0.45 -2.49 1.06", "C5 -0.84 2.49 1.11", "O6 -0.04 0.03 -1.61", "C -2.51 0.77 1.13", "C -3.43 1.67 1.66", "C -3.06 2.98 1.91", "C -1.75 3.39 1.65", "H -2.82 -0.25 0.93", "H -4.44 1.34 1.88", "H -3.77 3.69 2.31", "H -1.45 4.41 1.85", "H 0.17 2.82 0.88", "H 0.34 -2.61 2.14", "H 0.19 -3.43 0.56", "H 1.49 -2.26 0.81", "C 1.80 0.44 1.95", "O 1.51 0.37 0.56", "H 2.39 1.34 2.14", "H 0.89 0.49 2.56", "H 2.38 -0.44 2.25", "H -0.93 -2.18 -0.94", "Al 1.01 1.13 -2.68", "H 2.66 0.72 -0.95", "Al 0.13 -1.51 -3.00", "H -2.30 0.23 -1.81", "H -1.83 2.47 -0.96", "H 1.23 -4.99 -1.00", "H -0.69 4.38 -0.96", "O 1.51 -2.02 -1.80", "O 1.27 -0.33 -3.92", "O -1.06 -2.44 -1.86", "O 2.57 0.66 -1.90", "O 0.60 2.65 -1.79", "H 2.25 -1.39 -1.79", "O 0.79 -4.67 -1.79", "O -3.00 -0.45 -1.80", "H -4.24 1.32 -0.96", "O -0.37 1.58 -3.93", "O -1.45 -1.02 -3.93", "O -1.96 2.21 -1.87", "H 1.36 3.26 -1.76", "H -1.35 -4.50 -1.77", "H 3.61 -3.74 -0.94", "H -5.39 -0.60 -0.95"]}, "run_times": ["the ground state of a slab in VASP, in PBEsol and then r²SCAN and then HSE06, with its answer to a field (175 atoms): 2,568 s on 16 vCPUs (AMD EPYC).", "a core hole of a slab in VASP, in PBEsol and then r²SCAN and then HSE06, 6 runs (175 atoms): 874 to 1,412 s each on 16 vCPUs (AMD EPYC)."]}